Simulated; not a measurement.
{"property": "energy of a planar fault in a random alloy", "host": "ZnSe", "host_structure": "zinc-blende", "alloy": "Zn(1−x)Cd(x)Se at x = 0.25", "fault": "intrinsic stacking fault on (1 1 1)", "series": ["The intrinsic stacking fault on (1 1 1) in zinc-blende Zn(1−x)Cd(x)Se"], "definition": "The energy is the excess over the same cell before it slips, for each unit of area. It's the mean over six planes, each slipped in turn in its three directions, with no atoms changing places, and so with no segregation. The alloy is taken as random, in the host's structure, and needn't be stable so.", "method": "r²SCAN, with plane waves and PAW, in a leaning periodic cell of 144 atoms with no vacuum, and one fault in its 20 Å. The cell is a special quasirandom one of our own making, with as many guests in each plane, annealed so that their pairs, and the changes in those on slipping, are near a random alloy's. Its volume and atoms were relaxed. After each slip the atoms and the cell's height relaxed again. The plane waves faded out smoothly about a cutoff of 450 eV, with Gaussian smearing of 0.02 eV, and energies are taken to zero width. It was relaxed on 2×2×1 k-points, and its energy is on 3×3×1. The DFT code's search for lower electronic states ran on each final structure, and included magnetic ones. HSE06 and PBEsol repeated every slip as single points on r²SCAN's structures, at 300 and 300 eV. The structures were scaled by 0.994 for PBEsol, which brings the pure host to that functional's own volume. HSE06 took the coarser mesh, and its energies add r²SCAN's change from that to the finer one. There is no spin–orbit coupling, and no vibration or temperature. r²SCAN took 3 such cells, from different seeds, and the energy is their mean. The other methods took the first alone, and add r²SCAN's change from that to the mean. The details below are the first's.", "known_errors": "The changes from the pure host missed their check against six measured alloys, of Cu, Ag, Ni and Ge. All fell, as measured, but five fell too far, and the median error was 91% (19 mJ/m²). In Cu that can take the energy below zero, where the measured ones stay positive. The one semiconductor was GeSi, whose measured change is within its own error. Real alloys needn't be random. Denser k-meshes moved three metallic alloys' energies by about 2 mJ/m² or less, which is up to a third of a small one. Six pure metals in this short cell were within 3 mJ/m² of their own records, which is 16% for Ag. Dilute cells from different seeds can be alike, and then understate the error.", "fault_energy_mJ_per_m2": {"r2SCAN": 11.4, "HSE06": 8.3, "PBEsol": 13.3}, "agreement": "The methods agree on the sign. They span 5, or 45% of their mean size.", "by_cell_r2SCAN_mJ_per_m2": [10.8, 12.0, 11.3], "by_slip_mJ_per_m2": {"r2SCAN": [4.6, 10.4, 10.0, 12.1, 7.9, 14.2, 10.4, 12.5, 9.2, 11.6, 9.6, 15.7, 9.5, 10.5, 14.2, 10.5, 10.5, 10.4], "HSE06": [2.1, 7.2, 6.9, 8.7, 5.4, 10.9, 7.8, 9.3, 5.8, 8.3, 6.2, 12.2, 6.7, 7.7, 10.8, 7.2, 8.0, 7.7], "PBEsol": [7.2, 12.4, 12.0, 13.9, 10.2, 15.9, 12.4, 14.3, 11.2, 13.5, 11.6, 17.4, 11.6, 12.7, 15.9, 12.5, 12.5, 12.4]}, "standard_deviation_of_single_slips_r2SCAN_mJ_per_m2": 2.5, "at_the_fault_r2SCAN": {"on_the_coarser_mesh_mJ_per_m2": 10.8, "expansion_along_the_normal_ang": 0.016, "bonds_across_a_plane": {"Cd–Se": {"count": 9.0, "mean_ang": 2.634}, "Se–Zn": {"count": 27.0, "mean_ang": 2.466}}}, "before_the_slip_r2SCAN": {"a_ang": 5.782, "a_over_the_host's": 1.0203, "bonds_in_the_cell": {"Cd–Se": {"count": 72.0, "mean_ang": 2.63}, "Se–Zn": {"count": 216.0, "mean_ang": 2.465}}, "mean_bader_charges_e": {"Zn": 0.84, "Cd": 0.81, "Se": -0.83}, "cell_ang": [[12.265, -7.081, 0.0], [0.0, 14.162, 0.0], [0.0, 0.0, 20.028]], "atoms_ang": ["Zn 2.073 1.160 0.412", "Zn 4.028 4.714 0.377", "Cd 6.112 1.180 0.428", "Zn 8.159 4.660 0.388", "Zn 10.311 1.228 0.412", "Zn 0.056 11.717 0.411", "Zn 2.056 8.248 0.425", "Zn 4.042 -2.408 0.429", "Zn 6.031 8.257 0.425", "Cd 8.141 -2.335 0.431", "Cd 10.209 -5.914 0.453", "Zn 0.091 4.792 0.419", "Se 2.130 1.074 2.869", "Se 3.929 4.622 2.843", "Se 6.109 1.146 3.059", "Se 8.145 4.520 2.833", "Se 10.264 1.178 2.891", "Se 0.160 11.674 2.868", "Se 2.111 8.249 2.900", "Se 4.124 -2.362 2.913", "Se 6.107 8.437 2.882", "Se 8.174 -2.266 3.063", "Se 10.080 -5.813 3.055", "Se 0.009 4.881 2.881", "Zn 4.054 2.325 3.742", "Cd 6.072 5.921 3.663", "Zn 8.200 2.242 3.731", "Cd 10.253 5.815 3.712", "Zn 0.065 9.359 3.708", "Zn 2.097 -1.236 3.738", "Zn 4.071 9.486 3.770", "Zn 6.104 -1.187 3.824", "Zn 8.107 -4.602 3.802", "Zn 10.246 -1.130 3.773", "Cd 0.056 2.411 3.803", "Zn 2.046 5.936 3.752", "Se 3.914 2.296 6.196", "Se 6.015 6.004 6.285", "Se 8.186 2.196 6.182", "Se 10.331 5.935 6.326", "Se 0.153 9.316 6.165", "Se 2.025 -1.218 6.223", "Se 4.103 9.474 6.256", "Se 6.102 -1.181 6.280", "Se 8.184 -4.534 6.251", "Se 10.281 -1.186 6.251", "Se 0.006 2.372 6.436", "Se 2.061 5.904 6.234", "Zn 0.058 0.004 7.127", "Zn 2.024 3.593 7.100", "Zn 4.041 -0.028 6.996", "Cd 6.079 3.503 7.083", "Zn 8.201 -0.101 7.044", "Cd 10.297 3.445 7.135", "Zn 0.042 7.038 7.090", "Zn 2.054 10.603 7.041", "Zn 4.022 7.145 7.109", "Zn 6.121 -3.508 7.077", "Cd 8.185 7.173 7.188", "Zn 10.243 -3.498 7.126", "Se -0.121 -0.070 9.581", "Se 2.049 3.722 9.550", "Se 4.091 0.009 9.434", "Se 6.131 3.733 9.709", "Se 8.301 -0.100 9.511", "Se 10.184 3.497 9.758", "Se -0.003 7.085 9.577", "Se 1.875 10.530 9.509", "Se 4.085 7.152 9.588", "Se 6.276 -3.600 9.529", "Se 8.183 7.099 9.817", "Se 10.287 -3.570 9.603", "Cd 2.003 1.236 10.437", "Zn 4.050 4.826 10.438", "Cd 6.204 1.207 10.444", "Zn 8.207 4.746 10.520", "Zn 10.229 1.131 10.419", "Zn -0.044 11.786 10.428", "Zn 2.023 8.232 10.405", "Cd 4.063 -2.445 10.371", "Zn 6.120 8.285 10.433", "Zn 8.268 -2.408 10.380", "Zn 10.227 -5.886 10.494", "Zn -0.005 4.768 10.419", "Se 2.057 1.173 13.070", "Se 3.929 4.651 12.894", "Se 6.112 1.316 13.074", "Se 8.298 4.683 12.961", "Se 10.097 1.116 12.873", "Se 0.029 11.930 12.884", "Se 2.129 8.172 12.879", "Se 3.985 -2.435 13.000", "Se 6.117 8.414 12.886", "Se 8.293 -2.404 12.845", "Se 10.251 -5.875 12.973", "Se -0.003 4.728 12.900", "Zn 4.046 2.384 13.853", "Cd 6.090 5.912 13.712", "Zn 8.192 2.381 13.820", "Zn 10.265 5.931 13.734", "Cd -0.014 9.441 13.768", "Zn 2.047 -1.179 13.793", "Zn 4.055 9.409 13.797", "Cd 6.160 -1.206 13.839", "Zn 8.194 -4.701 13.697", "Zn 10.246 -1.182 13.704", "Zn 0.023 2.394 13.742", "Zn 2.001 5.878 13.779", "Se 4.076 2.331 16.324", "Se 5.926 5.814 16.330", "Se 8.164 2.417 16.290", "Se 10.224 5.779 16.188", "Se 0.021 9.465 16.410", "Se 2.211 -1.303 16.236", "Se 4.065 9.381 16.271", "Se 6.182 -1.167 16.471", "Se 8.039 -4.643 16.156", "Se 10.241 -0.956 16.159", "Se 0.118 2.437 16.183", "Se 2.000 5.908 16.270", "Cd 0.077 -0.032 17.091", "Zn 2.082 3.575 17.113", "Zn 4.109 -0.017 17.117", "Zn 6.092 3.506 17.112", "Zn 8.218 0.090 17.084", "Zn 10.219 3.509 17.144", "Zn 0.020 7.116 17.127", "Zn 2.093 10.575 17.141", "Zn 3.996 7.068 17.148", "Zn 6.046 -3.549 17.101", "Cd 8.104 7.054 17.093", "Cd 10.209 -3.431 17.021", "Se 0.104 -0.104 19.718", "Se 2.038 3.507 19.592", "Se 3.992 -0.102 19.573", "Se 6.086 3.649 19.564", "Se 8.332 0.119 19.526", "Se 10.239 3.569 19.617", "Se 0.043 7.108 19.603", "Se 2.061 10.563 19.610", "Se 4.034 7.059 19.624", "Se 6.009 -3.614 19.562", "Se 8.026 7.017 19.723", "Se 10.367 -3.449 19.634"]}, "run_times": ["r²SCAN relaxation of the perfect crystal, in the DFT code (2 atoms): 9 s on 8 vCPUs (AMD EPYC).", "r²SCAN relaxation and single point of the perfect alloy, in the DFT code, 3 runs (144 atoms): 994 to 1,603 s each on 16 vCPUs (AMD EPYC, Intel Xeon).", "r²SCAN relaxation and single point of the alloy, slipped on one plane, in the DFT code, 54 runs (144 atoms): 574 to 3,224 s each on 16 vCPUs (AMD EPYC, AMD EPYC 9755, Intel Xeon).", "HSE06 single points on r²SCAN's structures, in the DFT code (144 atoms): 306 s on one H100.", "PBEsol search for the perfect crystal's volume, in the DFT code (2 atoms): 4 s on 8 vCPUs (AMD EPYC).", "PBEsol single points on r²SCAN's structures, in the DFT code, 19 runs (144 atoms): 184 to 727 s each on 16 vCPUs (AMD EPYC, Intel Xeon, Intel Xeon 6975P-C)."]}